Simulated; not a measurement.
{"formula": "Gd5Tc2O12", "space_group": "C2/m", "property": "electric field gradients and quadrupole couplings", "method": {"name": "r²SCAN", "program": "dft", "known_error": "In our tests on 74 crystals, none a known magnet or with a U, 83 quadrupole couplings lay typically 10% from the measured ones, but small ones can be far off, and in four salts with nearly degenerate d orbitals Fe's Mössbauer splittings were mostly 1.6 to 3 times too large."}, "notes": ["The gradients are for atoms at rest. Vzz is the tensor's principal value of largest size. A coupling is the size of eQVzz/h, for the isotope's tabulated quadrupole moment Q (Stone, IAEA, INDC(NDS)-0833, 2021). A site's number counts its element's sites in the structure's order.", "Spin–orbit coupling is left out, which can move the gradients at and beside Gd. In our tests it moved some heavy elements' by next to nothing, and Bi's in Bi₂Se₃ by over half.", "The gradient at Gd1, Gd2 and Gd3 is less sure than the known error says: in our tests on three metals, Gd's was 0.4 to 1.6 times the measured one.", "The gradients are those of the magnetic state, whose order, uneven filling of the orbitals or slight distortion can give a site a gradient or an asymmetry that the structure's symmetry forbids. Where it makes a site's atoms differ, the largest is given. An NQR line leaves out the hyperfine field of that order, which would split it.", "The remaining notes are on the crystal's structure and ground state.", "r²SCAN can choose the wrong magnetic order, or give one to a crystal that really has none."], "caution": "Some of these results are doubtful; see the notes after them.", "values": {"sites": {"Gd1": {"Vzz_1e21_V_per_m2": -17.2, "asymmetry": 0.91, "isotope": "155Gd", "quadrupole_coupling_size_MHz": 529, "highest_NQR_line_MHz": 299}, "Gd2": {"Vzz_1e21_V_per_m2": -4.76, "asymmetry": 0.58, "isotope": "155Gd", "quadrupole_coupling_size_MHz": 146, "highest_NQR_line_MHz": 77.1}, "Gd3": {"Vzz_1e21_V_per_m2": -5.29, "asymmetry": 0.53, "isotope": "155Gd", "quadrupole_coupling_size_MHz": 162, "highest_NQR_line_MHz": 84.9}, "Tc": {"Vzz_1e21_V_per_m2": 10.3, "asymmetry": 0.67, "isotope": "99Tc", "quadrupole_coupling_size_MHz": 32.2, "highest_NQR_line_MHz": 5.16}, "O1": {"Vzz_1e21_V_per_m2": -6.84, "asymmetry": 0.67, "Vzz_axis": "at 90° to its shortest bond (to Tc)", "isotope": "17O", "quadrupole_coupling_size_MHz": 4.24, "highest_NQR_line_MHz": 1.18}, "O2": {"Vzz_1e21_V_per_m2": 4.28, "asymmetry": 0.82, "Vzz_axis": "along b", "isotope": "17O", "quadrupole_coupling_size_MHz": 2.65, "highest_NQR_line_MHz": 0.722}, "O3": {"Vzz_1e21_V_per_m2": -1.29, "asymmetry": 0.25, "Vzz_axis": "at 39° to its shortest bond (to Gd)", "isotope": "17O", "quadrupole_coupling_size_MHz": 0.801, "highest_NQR_line_MHz": 0.237}, "O4": {"Vzz_1e21_V_per_m2": -3.88, "asymmetry": 0.54, "Vzz_axis": "at 90° to its shortest bond (to Tc)", "isotope": "17O", "quadrupole_coupling_size_MHz": 2.4, "highest_NQR_line_MHz": 0.686}}}, "structure": {"cell": {"a": 12.527, "b": 5.715, "c": 7.547, "beta": 107.78}, "sites": [["Gd", "2a", 0, 0, 0], ["Gd", "4i", 0.3051, 0, 0.1428], ["Gd", "4i", 0.3129, 0, 0.6709], ["Tc", "4h", 0, 0.2216, 0.5], ["O", "4i", -0.0002, 0, 0.3012], ["O", "4i", 0.499, 0, 0.3265], ["O", "8j", 0.1545, 0.2515, 0.0755], ["O", "8j", 0.1621, 0.2508, 0.5812]], "relaxed_in": "r²SCAN", "starting_structure": "a guess, made by putting other elements into another crystal's structure, and relaxing or resizing it with learned potentials"}, "ground_state": {"method": "r²SCAN", "program": "dft", "energy_above_hull_meV_per_atom": 0, "magnetic_order": "antiferromagnetic"}, "notes_on_the_results": {"notes": ["By Löwdin's projections, O1's p orbital along the axis of Vzz holds 1.74 electrons, and the two across it 1.57 each on average; O2's p orbital along the axis of Vzz holds 1.60 electrons, and the two across it 1.68 each on average; O4's p orbital along the axis of Vzz holds 1.71 electrons, and the two across it 1.62 each on average. These counts move charge from anions to cations, so they compare only between sites with like neighbours, and to about 0.03 electron. In our tests an imbalance of under 0.2 electron followed the gradient poorly.", "Where the asymmetry is near 1, Vzz's sign and axis say little.", "The remaining notes are on the crystal's structure and ground state.", "Without a U, the gap in r²SCAN of a compound with moments on an open d shell can be several times too narrow."]}, "run_times": {"this_property": ["r²SCAN single point with electric field gradients (38 atoms, 90 k-points, spin-polarised): 91 s on 16 vCPUs (AMD EPYC).", "r²SCAN single point (38 atoms, 90 k-points, spin-polarised): 4.1 min on 16 vCPUs (Intel Xeon).", "Together these used 90 vCPU-minutes."]}}